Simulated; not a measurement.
{"formula": "Ni2P", "space_group": "P-62m", "property": "relaxed structure and ground state", "method": {"name": "optB86b-vdW", "program": "VASP 6.6.1", "in_general": "The crystal is relaxed with density functional theory in VASP, a plane-wave PAW code, using optB86b-vdW, a nonlocal van der Waals functional, with spin. DFT starts from a learned potential's guess (PET-MAD or PET-OMat) where that lies near the starting structure, and from the starting structure too where the guess goes far. A few collinear magnetic orders are tried wherever a moment survives, and the relaxation keeps the starting symmetry unless such an order lowers it. All this is at 0 K, for perfectly ordered crystals, without zero-point energy, spin–orbit coupling or a Hubbard U. VASP gives the energies, forces and stresses, and our own optimiser moves the atoms and the cell, with the stress corrected for the finite cutoff."}, "structure": {"cell": {"a": 5.851, "c": 3.35}, "sites": [["Ni", "3f", 0.3997, 0, 0], ["Ni", "3g", 0.7402, 0, 0.5], ["P", "1a", 0, 0, 0], ["P", "2d", "1/3", "2/3", 0.5]], "relaxed_in": "optB86b-vdW", "starting_structure": "a measured one from the Crystallography Open Database", "before_relaxation": {"space_group": "P-62m", "cell": {"a": 5.859, "c": 3.382}, "sites": [["Ni", "3f", 0.4043, 0, 0], ["Ni", "3g", 0.7425, 0, 0.5], ["P", "1a", 0, 0, 0], ["P", "2d", "1/3", "2/3", 0.5]]}}, "values": {"volume_Å3_per_atom": 11.04, "density_g_per_cm3": 7.44, "formation_energy_eV_per_atom": -0.487, "band_gap_eV": 0.0, "magnetic_order": "none"}, "measured": ["Measured at an unlisted temperature: a = 5.859 Å and c = 3.382 Å (Arkiv foer Kemi 23, 335, 1965; COD 1537576). The relaxed volume is 1.2% smaller. In the measured cell, the relaxed fractional coordinates put every atom within 0.03 Å of its measured place."], "notes_on_the_results": {"notes": ["Relaxed Ni₂P: space group P-62m, 9 atoms in the primitive cell, 11.04 Å³ per atom, 7.44 g/cm³", "Neighbours: Ni1 has 5 P (1 at 2.34 and 4 at 2.45 Å) and 6 Ni (2 at 2.60 and 4 at 2.65 Å). Ni2 has 4 P (2 at 2.20 and 2 at 2.26 Å) and 8 Ni (2 at 2.60, 2 at 2.63 and 4 at 2.65 Å) [NiP₄ tetrahedron, angles 96 to 115°]. P1 has 9 Ni (6 at 2.26 and 3 at 2.34 Å) [PNi₉ tricapped trigonal prism]. P2 has 9 Ni (3 at 2.20 and 6 at 2.45 Å) [PNi₉ tricapped trigonal prism].", "Formation energy: −0.487 eV per atom, from ferromagnetic fcc Ni (space group Fm-3m) and black P (space group Cmce; measured enthalpies usually start from red P or else from white P, which lies higher).", "Magnetism: no moments. No lower state came from starting with parallel or opposed spins.", "Band gap (optB86b-vdW): none, so it is a metal. The density of states at the Fermi level, averaged over about 0.1 eV, is 0.70 per eV per atom."]}, "run_times": {"this_calculation": ["VASP, optB86b-vdW single point, 9 runs (9 atoms): from 49 s (96 k-points, spin-polarised, light settings) to 2.1 min (360 k-points, spin-polarised, light settings) on 16 vCPUs, summing to 14 min.", "VASP, optB86b-vdW single point, 2 runs (18 atoms, 180 k-points, spin-polarised, light settings): 2.2 to 3.7 min each on 32 vCPUs (Intel Xeon).", "The learned potential PET-OMat, finite-difference Hessian to precondition DFT's relaxation, 2 runs (9 atoms): 7 to 8 s each on 4 vCPUs (AMD EPYC).", "VASP, optB86b-vdW relaxation, 2 runs (9 atoms): 3.9 min (225 k-points, 4 steps) and 4.0 min (588 k-points, 3 steps) on 16 vCPUs.", "VASP, optB86b-vdW single point with band energies (9 atoms, 588 k-points, bands at 120 k-points): 2.1 min on 16 vCPUs (Intel Xeon).", "Together these used 9.5 vCPU-hours."]}}